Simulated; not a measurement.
{"formula": "Ti2Co3", "space_group": "I4/mmm", "property": "electric field gradients and quadrupole couplings", "method": {"name": "r²SCAN", "program": "dft", "known_error": "In our tests on 74 crystals, none a known magnet or with a U, 83 quadrupole couplings lay typically 10% from the measured ones, but small ones can be far off, and in four salts with nearly degenerate d orbitals Fe's Mössbauer splittings were mostly 1.6 to 3 times too large."}, "notes": ["The gradients are for atoms at rest. Vzz is the tensor's principal value of largest size. A coupling is the size of eQVzz/h, for the isotope's tabulated quadrupole moment Q (Stone, IAEA, INDC(NDS)-0833, 2021). A site's number counts its element's sites in the structure's order.", "The gradients are those of the magnetic state, whose order, uneven filling of the orbitals or slight distortion can give a site a gradient or an asymmetry that the structure's symmetry forbids. Where it makes a site's atoms differ, the largest is given. An NQR line leaves out the hyperfine field of that order, which would split it.", "The remaining notes are on the crystal's structure and ground state.", "r²SCAN puts the magnetic metals Cr, Fe and Co too low in energy beside many of their compounds, so one that has been made can seem unstable, most of all where that element is among its competing phases.", "r²SCAN can give a metal moments that are too large, or that the real one lacks, and can choose the wrong order."], "caution": "Some of these results are doubtful; see the notes after them.", "values": {"sites": {"Ti": {"Vzz_1e21_V_per_m2": 0.55, "asymmetry": 0.0, "isotope": "49Ti", "quadrupole_coupling_size_MHz": 3.31, "highest_NQR_line_MHz": 0.709}, "Co1": {"Vzz_1e21_V_per_m2": -0.54, "asymmetry": 0.02, "Vzz_axis": "along c", "isotope": "59Co", "quadrupole_coupling_size_MHz": 5.49, "highest_NQR_line_MHz": 1.18}, "Co2": {"Vzz_1e21_V_per_m2": -0.77, "asymmetry": 0.0, "Vzz_axis": "along c (towards a neighbouring Ti)", "isotope": "59Co", "quadrupole_coupling_size_MHz": 7.81, "highest_NQR_line_MHz": 1.67}}}, "structure": {"cell": {"a": 2.984, "c": 14.466}, "sites": [["Ti", "4e", 0, 0, 0.3963], ["Co", "2a", 0, 0, 0], ["Co", "4e", 0, 0, 0.2024]], "relaxed_in": "r²SCAN", "starting_structure": "a calculated one from the Open Quantum Materials Database"}, "ground_state": {"method": "r²SCAN", "program": "dft", "energy_above_hull_meV_per_atom": 14, "magnetic_order": "ferromagnetic"}, "notes_on_the_results": {"notes": ["By Löwdin's projections, Co1's d orbitals hold 7.80 electrons, and dxy + dx²−y² − (dxz + dyz)/2 − dz² is +0.02, with z along the axis of Vzz; Co2's d orbitals hold 7.76 electrons, and dxy + dx²−y² − (dxz + dyz)/2 − dz² is 0.00, with z along the axis of Vzz. These counts move charge from anions to cations, so they compare only between sites with like neighbours, and to about 0.03 electron. A positive imbalance makes Vzz more positive, but uneven p orbitals, which aren't counted, often outweigh it.", "At Ti, a coarser mesh of k-points may change the gradient by up to a quarter, or by 0.04 × 10²¹ V/m² where it is small.", "The remaining notes are on the crystal's structure and ground state.", "The crystal's relaxation began in space group Cmcm with 10 atoms in the primitive cell, and ended within 0.03 Å of the higher symmetry of space group I4/mmm."]}, "run_times": {"this_property": ["r²SCAN single point with electric field gradients, 2 runs (10 atoms, spin-polarised): 71 s (1,500 k-points) and 1.8 min (3,234 k-points) on 16 vCPUs (AMD EPYC).", "r²SCAN single point (10 atoms, 720 k-points, spin-polarised): 44 s on 16 vCPUs (AMD EPYC).", "Together these used 59 vCPU-minutes."]}}